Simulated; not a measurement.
{"formula": "Rb3Tl3PbCl8", "space_group": "R-3m", "property": "electric field gradients and quadrupole couplings", "method": {"name": "r²SCAN+rVV10", "program": "dft", "known_error": "In our tests on 74 crystals, 83 quadrupole couplings of various elements lay typically 10% from the measured ones, and within 25% four times in five, though small ones can be far off."}, "notes": ["The gradients are for atoms at rest. Vzz is the tensor's principal value of largest size. A coupling is the size of eQVzz/h, for the isotope's tabulated quadrupole moment Q (Stone, IAEA, INDC(NDS)-0833, 2021). A site's number counts its element's sites in the structure's order.", "Spin–orbit coupling is left out, which can move the gradients at and beside Tl and Pb. In our tests it moved some heavy elements' by next to nothing, and Bi's in Bi₂Se₃ by over half.", "We haven't compared a gradient at Tl and Pb with measurement, so the known error doesn't cover it.", "The remaining notes are on the crystal's structure and ground state.", "Without spin–orbit coupling, the gap in r²SCAN+rVV10 of a halide of Tl or Pb is typically about 10% too narrow.", "With spin–orbit coupling a gap in r²SCAN+rVV10 is usually too narrow, so it needn't be nearer the real one than the gap without."], "caution": "Some of these results are doubtful; see the notes after them.", "structure": {"cell": {"a": 9.007, "c": 22.769}, "sites": [["Rb", "9d", 0.5, 0, 0.5], ["Tl", "9e", 0.5, 0, 0], ["Pb", "3a", 0, 0, 0], ["Cl", "6c", 0, 0, 0.2515], ["Cl", "18h", 0.1511, 0.8489, 0.0744]], "relaxed_in": "r²SCAN+rVV10", "starting_structure": "a calculated one from the Alexandria database"}, "values": {"sites": {"Rb": {"Vzz_1e21_V_per_m2": -2.13, "asymmetry": 0.81, "isotope": "87Rb", "quadrupole_coupling_size_MHz": 6.86, "highest_NQR_line_MHz": 3.79}, "Tl": {"Vzz_1e21_V_per_m2": 4.06, "asymmetry": 0.39}, "Pb": {"Vzz_1e21_V_per_m2": -0.33, "asymmetry": 0.0}, "Cl1": {"Vzz_1e21_V_per_m2": 0.42, "asymmetry": 0.0, "Vzz_axis": "along c", "isotope": "35Cl", "quadrupole_coupling_size_MHz": 0.821, "highest_NQR_line_MHz": 0.411}, "Cl2": {"Vzz_1e21_V_per_m2": 2.69, "asymmetry": 0.14, "Vzz_axis": "towards a neighbouring Pb", "isotope": "35Cl", "quadrupole_coupling_size_MHz": 5.32, "highest_NQR_line_MHz": 2.67}}}, "ground_state": {"method": "r²SCAN+rVV10", "program": "dft", "energy_above_hull_meV_per_atom": 47, "magnetic_order": "none"}, "notes_on_the_results": {"notes": ["By Löwdin's projections, Cl1's p orbital along the axis of Vzz holds 1.88 electrons, and the two across it 1.88 each on average; Cl2's p orbital along the axis of Vzz holds 1.82 electrons, and the two across it 1.88 each on average. These counts move charge from anions to cations, so they compare only between sites with like neighbours, and to about 0.03 electron. In our tests an imbalance of under 0.2 electron followed the gradient poorly.", "Where the asymmetry is near 1, Vzz's sign and axis say little."]}, "run_times": {"this_property": ["r²SCAN+rVV10 single point with electric field gradients (15 atoms, 4×4×4 k-mesh): 41 s on 4 vCPUs (Intel Xeon).", "r²SCAN+rVV10 single point (15 atoms, 4×4×4 k-mesh): 48 s on 4 vCPUs (Intel Xeon).", "Together these used 5.9 vCPU-minutes."]}}